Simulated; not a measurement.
{"formula": "Rb2NaAmBr6", "space_group": "Fm-3m", "property": "magnetic ground state among collinear orders", "method": {"name": "r²SCAN+rVV10", "program": "dft", "known_error": "On compounds of Ce, Yb and the actinides in our tests, it told rightly whether a magnet has a net moment or is an antiferromagnet in 29 of 41, and gave moments to 30 of 43 that have no magnetic order."}, "notes": ["The moments are spins alone, and a site's is that within a sphere whose radius is about 0.4 of its atom's shortest bond.", "The values with spin–orbit coupling rest on a further run, with no atom moved and the spins started along c. All the others leave it out.", "Nearly all the compounds of Am from which the hull is built are copies of like elements' compounds, so a missing competing phase is likelier than usual.", "A partly filled 5f shell has several states in r²SCAN, and a calculation can end in one that is up to 0.1 eV per atom above the lowest, with another gap and another ranking of the magnetic orders. In our tests against measurement, r²SCAN bound trivalent americium too weakly, by about 0.8 eV for each Am atom, and tetravalent by 0.4. So it can make americium divalent where it really isn't.", "The moments on americium are the spins alone, without the orbital moment. In trivalent americium, the usual kind, the orbital moment cancels the spin, so americium may really have no moment.", "r²SCAN puts the filled 5f levels of americium too high and the empty ones too low, so the real gap may be much wider than r²SCAN's, as it was by 1.5 to 2 eV in our tests of three dioxides.", "With spin–orbit coupling a gap in r²SCAN+rVV10 is usually too narrow, so it needn't be nearer the real one than the gap without."], "caution": "Some of these results are doubtful; see the notes after them.", "structure": {"cell": {"a": 11.258}, "sites": [["Rb", "8c", 0.25, 0.25, 0.25], ["Na", "4a", 0, 0, 0], ["Am", "4b", 0.5, 0.5, 0.5], ["Br", "24e", 0.249, 0, 0]], "relaxed_in": "r²SCAN+rVV10", "starting_structure": "a guess, made by putting other elements into another crystal's structure, with its cell estimated from like compounds, by learned potentials and a fit to DFT's volumes"}, "values": {"magnetic_order": "ferromagnetic", "kind_of_order_is_decided_in_this_method": false, "net_moment_μB_per_formula_unit": 6.0, "magnetisation_T": 0.2, "site_moments_μB": {"Am": 5.82}, "with_spin_orbit": {"sizes_of_spin_moments_μB": {"Am": 5.62}, "net_spin_moment_μB_per_formula_unit": 5.84}, "without_it_on_the_same_k_points": {"sizes_of_spin_moments_μB": {"Am": 5.82}, "net_spin_moment_μB_per_formula_unit": 6.0}, "list_of_orders_from_another_structure_or_filling": [{"order": "parallel spins", "energy_meV_per_magnetic_atom": 0}, {"order": "spins opposed in 1/3 of the Am–Am pairs at 7.90 Å", "energy_meV_per_magnetic_atom": 0.5}, {"order": "spins opposed in all of the Am–Am pairs at 7.90 Å", "energy_meV_per_magnetic_atom": 162}]}, "ground_state": {"method": "r²SCAN+rVV10", "program": "dft", "energy_above_hull_meV_per_atom": 59}, "notes_on_the_results": {"notes": ["By their coarse meshes of k-points, the list's energies can be several meV off.", "The runs in the list of orders had another structure, spin state or filling of the orbitals than the ground state, so their energies don't measure the coupling of its spins.", "The magnetic order is undecided, since the lowest states are too close to rank with confidence. One of them has opposed spins and no net moment, and the values are for another.", "This is the lowest state found from ten collinear starts. The list's distances and energies, per Am, are from rougher runs with fewer k-points, on one structure close to the final one. With the two compared states relaxed and with the full k-points, the best other state lies 0.4 meV per Am higher. In the rougher runs, an opposed order at +0.5 meV per Am has a gap in r²SCAN+rVV10 that is 0.06 eV wider than parallel spins'. In the list, the state at +162 is a metal.", "Parallel spins gain 206 meV per Am on leaving the crystal's symmetry, under which the electrons share a degenerate level's orbitals equally. That comes from filling some of those orbitals rather than others, together with the distortion, and mostly from the filling if the atoms hardly move.", "Spin–orbit coupling, which the search of orders leaves out, splits an f shell's levels by itself, so the real crystal may gain nothing by distorting.", "A distortion to a lower symmetry strains the crystal by up to 1.5%, which is averaged out in the structure that is given."]}}